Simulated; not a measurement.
{"formula": "LiMnVF6", "space_group": "P321", "property": "effective masses", "method": {"name": "r²SCAN+U without spin–orbit coupling or phonons, as the bare bands' conductivity masses, averaged over each edge's carriers at 300 K", "program": "The DFT code and BoltzTraP2 26.3.1"}, "notes": ["A carrier's mass is the harmonic mean over directions.", "The distance to the next band is the least at one k-point, among the states within 0.1 eV of the edge.", "A density-of-states mass is that of one band with both spins which would hold as many carriers.", "The moments are held in their order, which a real crystal may have lost at 300 K. Another order, even of nearly the same energy, can halve or double a heavy mass.", "Values are capped at 50 mₑ. A heavier mass is only rough, and the interpolation's noise can make it far too light.", "These masses can depend strongly on the U, and with the same U two codes differed by a quarter in one of our tests. Real carriers in such a crystal may hop as small polarons, which are left out.", "The remaining notes are on the crystal's structure and ground state.", "In our tests on five chlorides and bromides, the gap in r²SCAN with a U was up to 1.5 eV too narrow. We have tested no fluoride, whose gap may be several eV too narrow.", "r²SCAN+U can choose the wrong magnetic order, or give one to a crystal that really has none."], "caution": "Some of these results are doubtful; see the notes after them.", "structure": {"cell": {"a": 8.702, "c": 4.65}, "sites": [["Li", "1a", 0, 0, 0], ["Li", "2d", "1/3", "2/3", 0.5066], ["Mn", "3e", 0.6457, 0, 0], ["V", "3f", 0.314, 0, 0.5], ["F", "6g", 0.1094, 0.5314, 0.2735], ["F", "6g", 0.107, 0.2206, 0.2421], ["F", "6g", 0.2184, 0.7787, 0.7255]], "relaxed_in": "r²SCAN+U (U = 1.7 eV on Mn and 1 eV on V)", "starting_structure": "a measured one from the Crystallography Open Database"}, "values": {"electron_mass_mₑ": "over 50", "electron_masses_by_direction_mₑ": {"in the ab plane": "over 50", "along c": 22}, "electron_density_of_states_mass_mₑ": 21, "effective_density_of_conduction_states_at_300_K_per_cm3": 2.4e+21, "conduction_bottom_at": "M", "distance_to_the_next_conduction_band_of_its_spin_eV": 0.0, "distance_to_the_conduction_bottom_of_the_other_spin_eV": 1.27, "hole_mass_mₑ": "over 50", "hole_masses_by_direction_mₑ": {"in the ab plane": "over 50", "along c": "over 50"}, "hole_density_of_states_mass_mₑ": 23, "effective_density_of_valence_states_at_300_K_per_cm3": 2.8e+21, "valence_top_at": "M", "distance_to_the_next_valence_band_of_its_spin_eV": 0.0, "distance_to_the_valence_top_of_the_other_spin_eV": 0.42}, "ground_state": {"method": "r²SCAN+U", "program": "dft", "energy_above_hull_meV_per_atom": 0, "magnetic_order": "ferrimagnetic", "kind_of_order_is_decided_in_this_method": false}, "notes_on_the_results": {"notes": ["Electrons, whose edge lies at M: 560 mₑ in the ab plane and 22.2 along c, with a harmonic mean of 62. Their density-of-states mass, that of one band with both spins which would hold as many carriers as all their valleys do, is 20.8 mₑ. At the edge's own wavevector, the next band of its spin lies 0.01 eV higher. Among the states within 0.1 eV of the edge, that vertical distance falls to zero. The other spin's edge lies about 1.27 eV higher.", "Holes, whose edge lies at M: 140 mₑ in the ab plane and 53 along c, with a harmonic mean of 91. Their density-of-states mass, that of one band with both spins which would hold as many carriers as all their valleys do, is 22.9 mₑ. At the edge's own wavevector, the next band of its spin lies 0.01 eV lower. Among the states within 0.1 eV of the edge, that vertical distance falls to zero. The other spin's edge lies about 0.42 eV lower.", "The gap of these bands, 1.87 eV, is well under HSE06's, 3.70, but HSE06 can overstate the gaps of such compounds, so either may be the nearer.", "The remaining notes are on the crystal's structure and ground state.", "The magnetic order is undecided, since the lowest states are too close to rank with confidence."], "on_the_method": {"known_error": "We have no test on magnets or on bands as narrow as its electrons' and holes', whose masses depend strongly on the functional and the U, and whose real carriers often hop as small polarons."}}, "run_times": {"this_property": ["r²SCAN+U single point with band energies, 4 runs (27 atoms, 180 k-points, spin-polarised): from 33 s (bands at 31 k-points) to 2.6 min (bands at 320 k-points) on 16 vCPUs, summing to 6.4 min.", "BoltzTraP2, band interpolation and Boltzmann transport (27 atoms, 10 bands, 31 irreducible k-points): 4 s on 4 vCPUs (AMD EPYC).", "Together these used 1.7 vCPU-hours."]}}